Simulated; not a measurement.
{"formula": "HfNi4P2", "space_group": "P4_2/mnm", "property": "dilute substitutional solute", "of": {"solute": "Mn"}, "method": {"name": "r²SCAN supercell, relaxed in a fixed cell and corrected for its strain", "program": "dft", "known_error": "In pure non-magnetic metals, plain r²SCAN missed 22 measured heats of solution by 0.13 eV on average and up to 0.5, 32 changes of volume by 0.6 Å³ and up to 3.8, with transition metals' the worst, and 18 bindings with a vacancy by 0.07 eV and up to 0.2, and all three heats at saturation were 0.3 to 0.7 eV too high; no compound was checked."}, "notes": ["One atom of Mn took the place of one of Hf or Ni or P in a supercell of 56 atoms that repeats every 9.7 Å, and the atoms were relaxed in the fixed cell. Each of three unlike sites was calculated.", "The values leave out spin–orbit coupling."], "values": {"replaces": "Hf", "heat_of_solution_from_its_element_eV": -0.31, "chemical_potential_of_the_replaced_atom_for_that_heat_from_its_element_eV": -2.46, "heat_of_solution_at_saturation_eV": 0.35, "change_of_volume_Å3_per_solute_atom": -1.2, "solute_moment_μB": 4.1}, "structure": {"cell": {"a": 6.874, "c": 3.53}, "sites": [["Hf", "2a", 0, 0, 0], ["Ni", "8i", 0.1672, 0.5833, 0], ["P", "4f", 0.2805, 0.2805, 0]], "relaxed_in": "r²SCAN", "starting_structure": "a calculated one from the Materials Project"}, "ground_state": {"method": "r²SCAN", "program": "dft", "energy_above_hull_meV_per_atom": 0, "magnetic_order": "none"}, "notes_on_the_results": {"notes": ["Its heat of solution on Hf is −0.31 eV, counted from antiferromagnetic δ-Mn (space group Im-3m, lower in r²SCAN than its usual form), so dissolving it gives off heat. That is for the growth of the host that favours the solute most, with a chemical potential, counted from the element at 0 K, of −2.46 eV for Hf, in equilibrium with solid Hf₂Ni₁₂P₇ (structure by analogy) and solid Ni₁₂P₅ from the Materials Project. The heat would be −0.11 eV on Ni and 1.27 eV on P, in the growth that favours each. So those differences needn't be site preferences. The Mn prefers the site of Hf to that of Ni by 0.35 eV where the host is grown poorest in Hf, the site of Ni to that of Hf by under 0.01 eV where it is poorest in Ni, and the site of Hf to that of Ni by 0.08 eV where it is poorest in P. At saturation the heat on Hf is 0.35 eV, with chemical potentials, counted from the elements at 0 K, of −0.66 eV for Mn and −2.46 eV for Hf, in equilibrium with solid Hf₂Ni₁₂P₇ (structure by analogy), solid Ni₁₂P₅ from the Materials Project and solid Mn₆Ni₁₆P₇ from the Materials Project. That heat depends on how stable solid Hf₂Ni₁₂P₇ really is, for which only a predicted structure was used. The higher the heat at saturation, the less dissolves.", "With the Mn on Hf, relaxing moves the nearest atoms: 6 P by 0.01 Å outwards on average; 12 Ni by 0.02 Å inwards on average. The Mn stays on the site, and as nearest neighbours has 6 P at 2.71 to 2.79 Å and 12 Ni at 2.92 to 3.09 Å. By the cell's stress and the host's bulk modulus, each atom of Mn would shrink the crystal by 1.2 Å³, or 10% of a mean atom's volume. The Mn has a moment of 4.06 μB. A real solute's may fluctuate or be screened, which this calculation can't show, and its size and heat depend on it. The cell has a net moment of 3.79 μB, along the solute's.", "On Ni the Mn would change the volume by +3.4 Å³, has a moment of 3.06 μB, and has 3 P at 2.31 to 2.34 Å and 6 Ni at 2.47 to 2.50 Å. On P it would change the volume by +4.9 Å³, has a moment of 3.31 μB, and has 6 Ni at 2.33 Å and 1 Hf at 2.73 Å.", "No site between the atoms was calculated. Each cell was relaxed again after the Mn had been pushed 0.3 Å off its place, so that no symmetry could hold it. That gained no more than 0.02 eV. A lower form may still have been missed. Zero-point motion and the entropy of vibrations are left out."]}, "run_times": {"this_property": ["Choice of a supercell: 2 s on 16 vCPUs (AMD EPYC).", "r²SCAN single point, 8 runs: from 13 s (14 atoms, 800 k-points) to 7.7 min (56 atoms, 200 k-points, spin-polarised) on 16 vCPUs (AMD EPYC), summing to 18 min.", "r²SCAN single point (14 atoms, 800 k-points): 31 s on 4 vCPUs (AMD EPYC).", "r²SCAN relaxation in a fixed cell, 12 runs (56 atoms, 3×3×3 k-mesh): from 22 s (4 steps) to 3.7 min (spin-polarised, 5 steps) on 16 vCPUs (AMD EPYC), summing to 19 min.", "Together these used 10 vCPU-hours.", "Its runs, timed or not, include those on the perfect crystal, but not any shared ones behind its elements' energies and its competing phases."]}}